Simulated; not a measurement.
{"guest": "Zn", "face": "Nb(110)", "about": "Zn in place of Nb, from the face inwards. That bears on whether it gathers at the face of a growing film of Nb, or is buried in it.", "method": "Plane-wave PAW DFT in VASP 6.6.1, with its usual datasets at 450 eV. rev-vdW-DF2 made the structures, from the proposals of the learned potential PET-MAD. RPBE, BEEF-vdW and r²SCAN+rVV10 are single points on those, with all lengths scaled to each one's own lattice. The face is an ideal one, in a small cell with no other defect, and energies are electronic unless they say otherwise. The slab is Nb48, 11.6 Å thick with its lowest 16 atoms held, in a cell of 0.61 nm² by 25.1 Å. Its k-mesh is 3×3 for structures and 4×4 shifted for energies, which are extrapolated from a Gaussian smearing of 0.2 eV, and have a dipole correction. The slab's runs have no spin, and each state was tested for a magnet from one start in rev-vdW-DF2. Against rev-vdW-DF2's, lengths are +1.2% in RPBE, +0.8% in BEEF-vdW, +0.1% in r²SCAN+rVV10. The guest is counted from solid Zn, and the atom that it replaces from solid Nb.", "search": "One Nb atom was replaced in each of 3 of its planes. At each site, PET-MAD relaxed 32 starts up to 1.5 Å off the site, and DFT the lowest one or two that stayed within 2.4 Å of it and left the other atoms on theirs. Any structure in which whole planes of the film had slid was set aside, even if lower, since these values are for the unfaulted film. The guest may be lower between the atoms, on top of the face, or where a neighbour has filled the site, none of which is sought here, and nor is any barrier.", "known_errors": ["Our check against measurements, mostly quoted ones, had only lone atoms in pure metals, with no halogen and only two on a lattice site. It added the interstitials' zero-point energies. For the deepest H's energy against the enthalpy of solution in the bulk, in 14 cases (H), rev-vdW-DF2 was off by a mean 0.11 eV (24% of their mean size), and by 21% in the changes between them, which met our mark. The first figure is 42% in RPBE, 52% in BEEF-vdW and 23% in r²SCAN+rVV10. For the face's state against the deepest, beside the enthalpy of segregation, in 15 cases (C, S, Si and H), rev-vdW-DF2 was off by a mean 0.29 eV (23% of their mean size), and by 56% in the changes between them, which missed our mark. The first figure is 25% in RPBE, 25% in BEEF-vdW and 30% in r²SCAN+rVV10. Those on a lattice site were off by 0.70 eV (50%) and 0.75 eV (79%), against measurements that we had marked beforehand as weak.", "In random samples, the differences between a case's states and tops moved by a mean 0.01 eV (1% of their mean size) and at most 0.10 eV, in 174 cases, with two more k-points each way in rev-vdW-DF2. Lone atoms' formation energies then moved by a mean 0.01 eV (1% of their mean size) and at most 0.14 eV, in 171 cases. The Bader charges' grid wasn't tested.", "Our DFT code, a second code with its own datasets, differed on the energies between states and tops by a mean 0.02 eV (1% of their mean size) and at most 0.14 eV, in 122 cases, and in r²SCAN+rVV10 by a mean 0.02 eV (1% of their mean size) and at most 0.15 eV, in 122 cases. It didn't repeat the formation energies.", "On lattice sites, a larger slab moved those differences in rev-vdW-DF2 by a mean 0.11 eV (13% of their mean size) and at most 0.53 eV, in 18 cases, and the formation energies by a mean 0.09 eV (5% of their mean size) and at most 0.59 eV, in 20 cases.", "Between the atoms, a larger slab moved those differences in rev-vdW-DF2 by a mean 0.08 eV (4% of their mean size) and at most 0.37 eV, in 9 cases, and the formation energies by a mean 0.05 eV (4% of their mean size) and at most 0.20 eV, in 9 cases.", "With three times the starts, on the same potential, 1 of 119 states and 1 of 15 tops were new or over 0.05 eV lower."], "sites": [{"site_under_the_outermost_atoms_Å": 0.0, "the_guest_lies": "in the site", "formation_energy_eV": {"rev-vdW-DF2": -0.43, "RPBE": -0.46, "BEEF-vdW": -0.48, "r²SCAN+rVV10": -0.48, "range": "0.05 eV, 11% of their mean size", "signs": "agree"}, "energy_over_that_at_4.6_Å_eV": {"rev-vdW-DF2": -0.45, "RPBE": -0.51, "BEEF-vdW": -0.55, "r²SCAN+rVV10": -0.43, "range": "0.12 eV, 25% of their mean size", "signs": "agree"}, "in_rev-vdW-DF2": {"move_off_the_site_Å": 0.01, "height_over_the_clean_face's_outermost_atoms_Å": 0.0, "nearest_neighbours_Å": {"Nb": [2.8, 2.8, 2.94, 2.94, 2.94, 2.94, 3.22, 3.22, 3.23, 3.23]}, "bader_charge_e": -0.51, "largest_move_of_a_film_atom_Å": 0.11, "it_and_its_neighbours_Å": "Zn 0.00 0.00 0.00; Nb 1.36 -0.96 -2.24; Nb -1.36 0.96 -2.24; Nb -2.77 -1.00 -0.05; Nb 0.02 2.94 -0.05; Nb -0.02 -2.94 -0.05; Nb 2.77 1.00 -0.05; Nb -2.63 1.86 -0.02; Nb 2.63 -1.86 -0.02; Nb -1.35 -1.91 -2.22; Nb 1.35 1.91 -2.22"}}, {"site_under_the_outermost_atoms_Å": 2.2, "the_guest_lies": "in the site", "formation_energy_eV": {"rev-vdW-DF2": 0.38, "RPBE": 0.4, "BEEF-vdW": 0.42, "r²SCAN+rVV10": 0.3, "range": "0.12 eV, 32% of their mean size", "signs": "agree"}, "energy_over_that_at_4.6_Å_eV": {"rev-vdW-DF2": 0.36, "RPBE": 0.35, "BEEF-vdW": 0.35, "r²SCAN+rVV10": 0.34, "range": "0.02 eV, 6% of their mean size", "signs": "agree"}, "in_rev-vdW-DF2": {"move_off_the_site_Å": 0.06, "height_over_the_clean_face's_outermost_atoms_Å": -2.3, "nearest_neighbours_Å": {"Nb": [2.82, 2.82, 2.84, 2.84, 2.84, 2.84, 2.84, 2.84, 3.19, 3.19, 3.23, 3.23, 3.24, 3.24]}, "bader_charge_e": -0.51, "largest_move_of_a_film_atom_Å": 0.09, "it_and_its_neighbours_Å": "Zn 0.00 0.00 -2.30; Nb -1.34 0.95 -0.01; Nb 1.34 -0.95 -0.01; Nb 1.35 -0.95 -4.61; Nb -1.35 0.95 -4.61; Nb 0.02 -2.84 -2.25; Nb 2.68 0.93 -2.26; Nb -2.68 -0.93 -2.25; Nb -0.02 2.84 -2.25; Nb -1.30 -1.84 -0.05; Nb 1.30 1.84 -0.05; Nb -1.33 -1.88 -4.56; Nb 1.33 1.88 -4.56; Nb 2.65 -1.87 -2.27; Nb -2.65 1.87 -2.27"}}, {"site_under_the_outermost_atoms_Å": 4.6, "the_guest_lies": "in the site", "formation_energy_eV": {"rev-vdW-DF2": 0.02, "RPBE": 0.05, "BEEF-vdW": 0.07, "r²SCAN+rVV10": -0.05, "range": "0.12 eV, of values near zero", "signs": "differ"}, "in_rev-vdW-DF2": {"move_off_the_site_Å": 0.01, "height_over_the_clean_face's_outermost_atoms_Å": -4.57, "nearest_neighbours_Å": {"Nb": [2.84, 2.84, 2.85, 2.85, 2.85, 2.85, 2.87, 2.87, 3.24, 3.24, 3.24, 3.24, 3.28, 3.28]}, "bader_charge_e": -0.59, "largest_move_of_a_film_atom_Å": 0.06, "it_and_its_neighbours_Å": "Zn 0.00 0.00 -4.57; Nb -1.34 0.95 -2.25; Nb 1.35 -0.95 -2.25; Nb 0.01 -2.85 -4.60; Nb -2.69 -0.94 -4.60; Nb 2.69 0.94 -4.60; Nb -0.01 2.85 -4.60; Nb 1.34 -0.94 -6.92; Nb -1.34 0.95 -6.92; Nb 2.65 -1.87 -4.60; Nb -2.65 1.87 -4.60; Nb 1.33 1.88 -2.29; Nb -1.33 -1.89 -2.29; Nb -1.34 -1.89 -6.90; Nb 1.34 1.89 -6.90"}}], "run_times": ["rev-vdW-DF2 single points on a crystal at several volumes in VASP, 2 runs (1 to 2 atoms): 382 to 471 s each on 16 vCPUs (AMD EPYC).", "RPBE single points on a crystal at several volumes in VASP, 2 runs (1 to 2 atoms): 25 to 47 s each on 16 vCPUs (AMD EPYC, Intel Xeon).", "BEEF-vdW single points on a crystal at several volumes in VASP, 2 runs (1 to 2 atoms): 263 to 380 s each on 16 vCPUs (AMD EPYC, Intel Xeon).", "r²SCAN+rVV10 single points on a crystal at several volumes in VASP, 2 runs (1 to 2 atoms): 96 to 166 s each on 16 vCPUs (AMD EPYC).", "a search with the learned potential PET-MAD, 4 runs (48 atoms): 31 to 98 s each on 16 vCPUs (AMD EPYC, Intel Xeon).", "rev-vdW-DF2 relaxation of a slab in VASP, with the learned potential PET-MAD choosing the steps, 5 runs (48 atoms): 1,000 to 2,600 s each on 16 vCPUs (AMD EPYC, Intel Xeon).", "rev-vdW-DF2 single point on a slab in VASP, with Bader's charges by critic2, 4 runs (48 atoms): 871 to 1,407 s each on 16 vCPUs (AMD EPYC, Intel Xeon).", "RPBE, BEEF-vdW and r²SCAN+rVV10 single points on a slab in VASP, 4 runs (48 atoms): 3,220 to 10,214 s each on 16 vCPUs (AMD EPYC, Intel Xeon).", "rev-vdW-DF2 test for spin in VASP, 4 runs (48 atoms): 1,720 to 2,295 s each on 16 vCPUs (AMD EPYC)."]}